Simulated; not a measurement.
{"formula": "Ga2S3", "space_group": "Cc", "property": "electronic permittivity and Born charges", "method": {"name": "HSE06 perturbation theory, with the ions held, on the structure from r²SCAN", "program": "dft", "known_error": "In our tests of HSE06 on 19 crystals without moments, the electronic permittivity was typically 2% from the measured one, and at worst 35% too low."}, "notes": ["The indices and the reflectance, at normal incidence, hold well below the gap and above the vibrations, and the polarisability is by Clausius and Mossotti's relation. A single permittivity is a mean over directions, and the single index and the reflectance follow from the mean electronic permittivity. The principal indices are listed lowest first, and the birefringence is their spread.", "Tensors have x along a and y in the plane of a and b, and a Born tensor is that of the atom at its site's listed position, with a row for each direction of the field. An element's sites are numbered in the structure's order.", "The structure's stability wasn't tested in HSE06.", "The remaining notes are on the crystal's structure and ground state.", "The gap in r²SCAN is typically 20 to 30% too narrow, by our tests."], "structure": {"cell": {"a": 11.254, "b": 6.458, "c": 7.059, "beta": 121.07}, "sites": [["Ga", "4a", 0, 0.0664, 0], ["Ga", "4a", 0.1591, 0.4023, 0.4903], ["S", "4a", 0.0303, 0.4128, 0.1076], ["S", "4a", 0.2021, 0.0893, 0.6343], ["S", "4a", 0.3631, 0.413, 0.117]], "relaxed_in": "r²SCAN", "starting_structure": "a measured one from the Crystallography Open Database"}, "values": {"electronic_permittivity": 5.24, "refractive_index": 2.29, "principal_refractive_indices": [2.259, 2.287, 2.319], "birefringence": 0.06, "reflectance_below_the_gap": 0.153, "electronic_polarisability_Å3_per_formula_unit": 15.4, "electronic_permittivity_tensor": [[5.14, 0, -0.1], [0, 5.23, 0], [-0.1, 0, 5.34]], "born_charges_e": [{"site": "Ga1", "mean": 2.68, "tensor": [[2.6, 0.42, 0.02], [-0.58, 2.67, 0.31], [-0.29, 0.25, 2.78]]}, {"site": "Ga2", "mean": 2.67, "tensor": [[2.62, 0.53, -0.36], [-0.51, 2.62, 0.17], [-0.02, 0.46, 2.76]]}, {"site": "S1", "mean": -1.88, "tensor": [[-1.39, -0.6, 0.5], [-0.54, -2.14, -0.13], [0.39, -0.18, -2.13]]}, {"site": "S2", "mean": -1.61, "tensor": [[-1.51, -0.62, -0.1], [-0.54, -2.13, 0.07], [-0.11, -0.02, -1.18]]}, {"site": "S3", "mean": -1.86, "tensor": [[-2.32, 0.11, -0.06], [0.06, -1.02, 0.39], [0.03, 0.45, -2.23]]}]}, "measured": ["Measured on Ga2S3 (γ, F-43m): electronic permittivity 5.8 (298 K, infrared reflectivity).", "Measured: size of the birefringence 0.0239 (β, monoclinic, single crystal)."], "ground_state": {"method": "r²SCAN", "program": "dft", "energy_above_hull_meV_per_atom": 0, "magnetic_order": "none"}, "notes_on_the_results": {"notes": ["The field's k-mesh was a little too coarse. So the response is corrected by two thirds of the change that r²SCAN shows from that mesh to a converged one, since HSE06's electronic permittivity changed by about that share in our tests. Uncorrected, its mean is 5.15."]}, "run_times": {"this_property": ["HSE06 single point (10 atoms, 3×3×3 k-mesh): 31 s on 16 vCPUs (AMD EPYC).", "HSE06 DFPT permittivity and Born charges with their ground state (10 atoms, 3×3×3 k-mesh): 4.2 min on 16 vCPUs (AMD EPYC).", "r²SCAN DFPT permittivity and Born charges with their ground state, 2 runs (10 atoms): 19 s (3×3×3 k-mesh) and 2.0 min (72 k-points, 192-point k-mesh for the field's response in a reduced basis) on 16 vCPUs.", "Together these used 1.9 vCPU-hours."]}}